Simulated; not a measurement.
{"formula": "Nb2Ga3Ge", "space_group": "C2/m", "property": "electric field gradients and quadrupole couplings", "method": {"name": "r²SCAN", "program": "dft", "known_error": "In our tests on 74 crystals, 83 quadrupole couplings of various elements lay typically 10% from the measured ones, and within 25% four times in five, though small ones can be far off."}, "notes": ["The gradients are for atoms at rest. Vzz is the tensor's principal value of largest size. A coupling is the size of eQVzz/h, for the isotope's tabulated quadrupole moment Q (Stone, IAEA, INDC(NDS)-0833, 2021). A site's number counts its element's sites in the structure's order."], "caution": "Some of these results are doubtful; see the notes after them.", "values": {"sites": {"Nb1": {"Vzz_1e21_V_per_m2": -2.74, "asymmetry": 0.75, "isotope": "93Nb", "quadrupole_coupling_size_MHz": 21.2, "highest_NQR_line_MHz": 3.37}, "Nb2": {"Vzz_1e21_V_per_m2": 1.77, "asymmetry": 0.57, "isotope": "93Nb", "quadrupole_coupling_size_MHz": 13.7, "highest_NQR_line_MHz": 2.22}, "Ga1": {"Vzz_1e21_V_per_m2": 8.84, "asymmetry": 0.65, "Vzz_axis": "along b", "isotope": "69Ga", "quadrupole_coupling_size_MHz": 36.5, "highest_NQR_line_MHz": 19.5}, "Ga2": {"Vzz_1e21_V_per_m2": -6.37, "asymmetry": 0.48, "Vzz_axis": "at 13° to its shortest bond (to Ga)", "isotope": "69Ga", "quadrupole_coupling_size_MHz": 26.3, "highest_NQR_line_MHz": 13.7}, "Ga3": {"Vzz_1e21_V_per_m2": -8.82, "asymmetry": 0.5, "Vzz_axis": "towards a neighbouring Ga", "isotope": "69Ga", "quadrupole_coupling_size_MHz": 36.5, "highest_NQR_line_MHz": 19.0}, "Ge": {"Vzz_1e21_V_per_m2": 7.96, "asymmetry": 0.07, "isotope": "73Ge", "quadrupole_coupling_size_MHz": 37.7, "highest_NQR_line_MHz": 6.28}}}, "structure": {"cell": {"a": 11.99, "b": 3.651, "c": 9.564, "beta": 102.59}, "sites": [["Nb", "4i", 0.0339, 0, 0.3486], ["Nb", "4i", 0.265, 0, 0.6339], ["Ga", "4i", 0.1605, 0, 0.8751], ["Ga", "4i", 0.1799, 0, 0.1466], ["Ga", "4i", 0.484, 0, 0.8679], ["Ge", "4i", 0.3945, 0, 0.4308]], "relaxed_in": "r²SCAN", "starting_structure": "a calculated one from the Alexandria database"}, "ground_state": {"method": "r²SCAN", "program": "dft", "energy_above_hull_meV_per_atom": 90, "magnetic_order": "none"}, "notes_on_the_results": {"notes": ["By Löwdin's projections, Ga1's p orbital along the axis of Vzz holds 0.52 electrons, and the two across it 0.70 each on average; Ga2's p orbital along the axis of Vzz holds 0.82 electrons, and the two across it 0.67 each on average; Ga3's p orbital along the axis of Vzz holds 0.82 electrons, and the two across it 0.64 each on average. These counts move charge from anions to cations, so they compare only between sites with like neighbours, and to about 0.03 electron. In our tests an imbalance of under 0.2 electron followed the gradient poorly.", "At Nb1, Nb2 and Ge, a coarser mesh of k-points may change the gradient by up to a quarter, or by 0.04 × 10²¹ V/m² where it is small."]}, "run_times": {"this_property": ["r²SCAN single point with electric field gradients, 2 runs (12 atoms): 16 s (540 k-points) and 41 s (960 k-points) on 16 vCPUs (Intel Xeon).", "r²SCAN single point (12 atoms, 540 k-points): 32 s on 16 vCPUs (Intel Xeon).", "Together these used 24 vCPU-minutes."]}}